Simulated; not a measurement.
{"formula": "Mo6ZnSi", "space_group": "Pm-3", "property": "electric field gradients and quadrupole couplings", "method": {"name": "r²SCAN", "program": "dft", "known_error": "In our tests on 74 crystals, 83 quadrupole couplings of various elements lay typically 10% from the measured ones, and within 25% four times in five, though small ones can be far off."}, "notes": ["The gradients are for atoms at rest. Vzz is the tensor's principal value of largest size. A coupling is the size of eQVzz/h, for the isotope's tabulated quadrupole moment Q (Stone, IAEA, INDC(NDS)-0833, 2021)."], "structure": {"cell": {"a": 4.903}, "sites": [["Mo", "6f", 0.2514, 0, 0.5], ["Zn", "1a", 0, 0, 0], ["Si", "1b", 0.5, 0.5, 0.5]], "relaxed_in": "r²SCAN", "starting_structure": "a calculated one, made by putting other elements into a structure from the Materials Project or the Crystallography Open Database and relaxing it with the learned potential PET-OMat"}, "values": {"sites": {"Mo": {"Vzz_1e21_V_per_m2": 8.68, "asymmetry": 0.44, "Vzz_axis": "along ⟨100⟩ (towards a neighbouring Mo)", "isotope": "95Mo", "quadrupole_coupling_size_MHz": 4.62, "highest_NQR_line_MHz": 1.34}, "Zn": {"Vzz_1e21_V_per_m2": 0.0}, "Si": {"Vzz_1e21_V_per_m2": 0.0}}}, "ground_state": {"method": "r²SCAN", "program": "dft", "energy_above_hull_meV_per_atom": 3, "magnetic_order": "none"}, "notes_on_the_results": {"notes": ["By Löwdin's projections, Mo's d orbitals hold 5.41 electrons, and dxy + dx²−y² − (dxz + dyz)/2 − dz² is +0.03, with z along the axis of Vzz. These counts move charge from anions to cations, so they compare only between sites with like neighbours, and to about 0.03 electron. A positive imbalance makes Vzz more positive, but uneven p orbitals, which aren't counted, often outweigh it."]}, "run_times": {"this_property": ["r²SCAN single point with electric field gradients (8 atoms, 3,456 k-points): 10 s on 16 vCPUs (AMD EPYC).", "r²SCAN single point with electric field gradients (8 atoms, 1,458 k-points): 12 s on 4 vCPUs (AMD EPYC).", "r²SCAN single point (8 atoms, 686 k-points): 14 s on 4 vCPUs (AMD EPYC).", "Together these used 4.4 vCPU-minutes."]}}